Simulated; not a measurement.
{"title": "First ligand exchange, on hydroxylated monoclinic HfO₂(-111), with 2.3 terminal OH and 2.3 bridging OH per nm²: ZrCl₄ binds at O–H and loses Cl as HCl", "sort": "first ligand exchange", "process": "Steps of this sort occur in a precursor's half-cycle of atomic layer deposition. These molecules and this surface are one of many combinations that were calculated for comparison, and need not be a working process.", "equation": "O–H* + ZrCl₄ → O–ZrCl₃* + HCl", "notation": "A star marks what is bound to the surface.", "surface": "hydroxylated monoclinic HfO₂(-111), with 2.3 terminal OH and 2.3 bridging OH per nm²", "molecules": ["ZrCl₄, zirconium tetrachloride", "HCl, hydrogen chloride"], "series": [{"series": "on several surfaces: ZrCl₄ binds at X–H and loses Cl as HCl", "what_changes": "the surface", "here": "hydroxylated monoclinic HfO₂(-111), with 2.3 terminal OH and 2.3 bridging OH per nm²"}, {"series": "on hydroxylated monoclinic HfO₂(-111), with 2.3 terminal OH and 2.3 bridging OH per nm²: MCl₄ binds at O–H and loses Cl as HCl", "what_changes": "the central atom M", "here": "Zr"}, {"series": "on hydroxylated monoclinic HfO₂(-111), with 2.3 terminal OH and 2.3 bridging OH per nm²: ZrL₄ binds at O–H and loses L as HL", "what_changes": "the ligand L", "here": "Cl"}, {"series": "on hydroxylated monoclinic HfO₂(-111), with 2.3 terminal OH and 2.3 bridging OH per nm²: ZrCl₄ loses one Cl after another, the first as it arrives from the gas", "what_changes": "the number of ligands already lost", "here": 0}], "method": {"slab": "The slab was cut from the bulk crystal, with 3 trilayers, of which the lowest is held. Water was split on it, at places that were sought with the learned potential PET-MAD and ranked in r²SCAN+rVV10. Its back has the same ending, which is held too. The cell has r²SCAN+rVV10's own lattice constants. A terminal OH can lean over to bridge two Hf at almost no change of energy, so an adsorbate can move it. On the like face of ZrO₂ every OH is bridging. For this record DFT relaxed all but the 45 held atoms of the slab's 126 (Hf₃₆H₁₂O₇₈), in a periodic cell of 11.87 by 12.09 Å at 114° (1.31 nm²) that is 27.5 Å high.", "dft": "Plane-wave PAW DFT in our DFT code, with a cutoff of 540 eV (around which the plane waves fade out), the Γ point alone, Gaussian smearing of 0.01 eV and a dipole correction. Each gas is one molecule in a box, at the same cutoff. Structures were converged on r²SCAN+rVV10's own forces, to 0.03 eV/Å unless a doubt says otherwise, by our optimiser, in which a learned potential only chooses the next point. Each energy is then a single point with a search for lower electronic states, magnetic ones included. The values in HSE06-D3(BJ), rev-vdW-DF2, RPBE and ωB97M-V are such single points on r²SCAN+rVV10's structures, and not those methods' own minima or saddles. RPBE has no dispersion term, so can put a state that dispersion binds, as it does a large adsorbed molecule, far too high.", "search": "Paths were searched with the potential PET-MAD (PET-MAD-S 1.6, learned from r²SCAN without spin), with D3(BJ) added. From 26 choices of reacting atoms it relaxed 220 poses with the bonds half made, tried to climb from 32 of them to saddles, and drove the bonds from 20 other starts, and found 6 paths, repeats included. The choices were of these sorts: at an OH bonded to one Hf, with that group's own hydrogen; at an OH bonded to two Hf, with that group's own hydrogen; at an OH bonded to two Hf, with the proton of a neighbour, an OH bonded to one Hf; at an OH bonded to one Hf, with the proton of a neighbour, an OH bonded to two Hf; at an O atom bonded to three Hf, with the proton of a neighbour, an OH bonded to two Hf; at an O atom bonded to three Hf, with the proton of a neighbour, an OH bonded to one Hf; at an OH bonded to one Hf, with that group's own hydrogen, from a start that also touches an O atom bonded to three Hf; at an OH bonded to two Hf, with that group's own hydrogen, from a start that also touches an OH bonded to one Hf; and 2 more. A second learned potential made 159 further searches for saddles and relaxed 200 poses of the adsorbed gas. 6 of the lowest paths were then tried in DFT. The record gives one that runs downhill from the gas if there is one, and otherwise the lowest, preferring those without side reactions. Each saddle has a negative curvature in DFT, and was followed down on both sides. A lower path, or another reaction altogether, may exist. Any barrier between the gas and the path's start wasn't searched for in DFT.", "zero_point_terms": "They are harmonic, from the vibrations of 15 atoms at and around the reacting bonds, with all the others held. Each is for r²SCAN+rVV10's own states, and needn't suit a method whose value is between others.", "warnings": "The optimiser's points go through the program's interface for dynamics, which can warn of a trajectory's energy whenever the search jumps to an unrelated structure. A real change of electronic state at a given structure shows against its single point, and is then listed as a doubt."}, "known_errors": ["This sort of step missed our check against measurements. Against 4 measured apparent activation energies, of silanes with silica's OH and of water with Al–CH₃, with zero-point terms added, r²SCAN+rVV10 was off by 0.27 eV on average (31% of their mean size), and too low in 2. On the same structures the error was 0.26 eV (30%) in HSE06-D3(BJ), 0.28 eV (33%) in rev-vdW-DF2, 0.48 eV (56%) in RPBE. Of 5 differences over 0.3 eV between those cases, r²SCAN+rVV10 had the right sign in 3, and was off by 0.45 eV (55%) on average. One reference was measured in supercritical CO₂, and one is our slope through two measured rates. No barrier of a metal precursor, or on a nitride, was checked. As a rough test of energies, one molecule's ligand exchanges in r²SCAN+rVV10 released this share of a whole cycle's measured heat, which includes the film's condensation: 72% for Al₂O₃.", "In 97 random steps of this kind, searched with one potential, a second search with twice the tries found a path more than 0.1 eV lower, or one with no barrier, in 16, where barriers averaged 0.9 eV. Three slower ones hadn't ended, and neither search can find a mechanism that wasn't among its routes.", "On our structures, mostly of non-metals, VASP's single points repeated 133 of r²SCAN+rVV10's barriers to 0.008 eV on average (1% of their mean size), and 159 reaction energies to 0.012 eV (1%). A finer k-mesh moved such values by under 0.01 eV on average (under 1%), and by 0.17 eV at most.", "Energies are electronic ones, extrapolated to no smearing, with no zero-point, thermal or entropy terms and no spin–orbit coupling. They hold for this slab and coverage, and the slab's size wasn't varied for this case."], "reacting_bonds": {"site_and_mechanism": "at an OH bonded to two Hf, with that group's own hydrogen, from a start that also touches an OH bonded to one Hf", "bonds_to_form": ["H119–Cl128", "Zr127–O116"], "bonds_to_break": ["O116–H119"], "pairs_that_the_search_drew_together": ["Zr127–O122"], "bonds_free_to_break_or_stay": ["Zr127–Cl128"]}, "outcome": "Two saddles were found on the path. The path's largest rise is from the adsorbed complex to the products apart.", "values": [{"quantity": "barrier", "definition": "The energy of saddle 1 less that of the adsorbed complex. It's the path's largest rise from a minimum to a later saddle. The path itself starts 0.17 eV above the latter, and no barrier between those two was calculated.", "eV": null}, {"quantity": "saddle's energy from the gas", "definition": "The energy of saddle 1 less that of the reactants apart. It's negative where the saddle lies below the gas's level.", "eV": null}, {"quantity": "reverse barrier, out of an earlier well"}, {"quantity": "largest rise", "definition": "Each method's own largest rise from one state to a later one, between the reactants and the products, among the states that it calculated. In r²SCAN+rVV10 it's from the adsorbed complex to the products apart. In RPBE and ωB97M-V it would be the barrier, and is left out.", "eV": {"r²SCAN+rVV10": 1.26, "HSE06-D3(BJ)": 1.25, "rev-vdW-DF2": 1.08, "RPBE": null, "ωB97M-V": null}, "agreement": "The slab's 3 methods with dispersion span 0.18 eV, or 14% of r²SCAN+rVV10's value.", "zero_point_term_to_add_eV": {"r²SCAN+rVV10": -0.16}}, {"quantity": "adsorption energy", "definition": "The energy of the adsorbed complex less that of the reactants apart. It's negative where the gas binds. The value includes a change of the surface's own, in which O115–H118 parted. Only places near the reacting sites were searched.", "eV": {"r²SCAN+rVV10": -3.03, "HSE06-D3(BJ)": -3.27, "rev-vdW-DF2": -2.49, "RPBE": -0.48, "ωB97M-V": -3.22}, "agreement": "The slab's 4 methods with dispersion agree on the sign, and span 0.78 eV, or 26% of r²SCAN+rVV10's value. RPBE, without dispersion, has the same sign as r²SCAN+rVV10.", "zero_point_term_to_add_eV": {"r²SCAN+rVV10": 0.05}}, {"quantity": "reaction energy", "definition": "The energy of the products apart less that of the reactants apart. It's negative where the step releases energy. The surface after was relaxed from this path's end, and may not be in its lowest form.", "eV": {"r²SCAN+rVV10": -1.77, "HSE06-D3(BJ)": -2.02, "rev-vdW-DF2": -1.41, "RPBE": -0.1, "ωB97M-V": -1.97}, "agreement": "The slab's 4 methods with dispersion agree on the sign, and span 0.61 eV, or 34% of r²SCAN+rVV10's value. RPBE, without dispersion, has the same sign as r²SCAN+rVV10.", "zero_point_term_to_add_eV": {"r²SCAN+rVV10": -0.11}}, {"quantity": "reaction energy before anything leaves", "definition": "The energy of the path's end less that of the reactants apart.", "eV": {"r²SCAN+rVV10": -2.42, "HSE06-D3(BJ)": -2.66, "rev-vdW-DF2": -1.95, "RPBE": -0.08, "ωB97M-V": -2.62}, "agreement": "The slab's 4 methods with dispersion agree on the sign, and span 0.71 eV, or 29% of r²SCAN+rVV10's value. RPBE, without dispersion, has the same sign as r²SCAN+rVV10.", "zero_point_term_to_add_eV": {"r²SCAN+rVV10": -0.06}}, {"quantity": "desorption energy of what leaves", "definition": "The energy of the products apart less that of the path's end. It includes the surface's relaxation afterwards, and no barrier to it was searched for.", "eV": {"r²SCAN+rVV10": 0.65, "HSE06-D3(BJ)": 0.64, "rev-vdW-DF2": 0.54, "RPBE": -0.02, "ωB97M-V": 0.65}, "agreement": "The slab's 4 methods with dispersion agree on the sign, and span 0.11 eV, or 17% of r²SCAN+rVV10's value.", "zero_point_term_to_add_eV": {"r²SCAN+rVV10": -0.05}}], "notes": ["A separate search over sites and conformers found no product of this equation alone that lies more than 0.05 eV below this path's."], "states": {"about": "All of these are r²SCAN+rVV10's, unless a key names another method. An atom's number is its place in the cell, and a bonded neighbour is any atom within about 1.3 times the sum of the covalent radii, which at a saddle can be a mere contact. Energies count from the surface before the step, with any arriving gas far away. An imaginary wavenumber is from DFT's curvature along a direction that the optimiser's model gave, so its size is a lower limit. Stiff vibrations are the harmonic ones above 1300 cm⁻¹, of the atoms around the reacting bonds alone. A slab's gap and edges are those of the whole thin slab at its k-points, surface states and underside included, so they aren't the material's own. Where a molecule has no bound empty level, its LUMO is a state of its box. The dipole is the whole cell's, and is positive where its positive end is on top.", "in_order": [{"state": "the surface before the step", "is": "a minimum", "lengths_Å": {"O116–H119": 0.99}, "stiff_vibrations_per_cm": [3171, 3175, 3840], "bonded_neighbours_Å": {"O116": "H119 0.99, Hf107 2.12, Hf91 2.17", "H119": "O116 0.99", "O122": "H125 0.96, Hf98 2.03"}, "bader_charges_e": {"O116": -1.32, "H119": 0.63, "O122": -1.25}, "gap_eV": {"r²SCAN+rVV10": 4.86, "HSE06-D3(BJ)": 5.98}, "band_edges_from_the_vacuum_eV": {"r²SCAN+rVV10": {"highest_filled": -7.01, "lowest_empty": -2.15}, "HSE06-D3(BJ)": {"highest_filled": -7.74, "lowest_empty": -1.76}}, "dipole_e_Å": 0.01}, {"state": "the arriving gas", "is": "a molecule of ZrCl₄", "lengths_Å": {"Zr127–Cl128": 2.32}, "bonded_neighbours_Å": {"Zr127": "Cl129 2.32, Cl128 2.32, Cl131 2.32, Cl130 2.32", "Cl128": "Zr127 2.32"}, "bader_charges_e": {"Zr127": 2.35, "Cl128": -0.59}, "homo_lumo_gap_eV": {"r²SCAN+rVV10": 5.3, "HSE06-D3(BJ)": 6.2}}, {"state": "the adsorbed complex", "is": "a minimum off the path, the lowest that was found with the gas whole and none of the step's bonds parted, which may lie at another site", "energy_eV": -3.03, "lengths_Å": {"Zr127–Cl128": 2.66, "Zr127–O115": 1.98, "Zr127–O104": 2.24}, "stiff_vibrations_per_cm": [2764, 3785, 3847], "bonded_neighbours_Å": {"O104": "Hf102 2.22, Hf98 2.23, Hf92 2.24, Zr127 2.24", "O115": "Zr127 1.98, Hf92 2.11, Hf108 2.27", "Zr127": "O115 1.98, O104 2.24, Cl129 2.37, Cl131 2.46, Cl128 2.66, Cl130 2.68", "Cl128": "Zr127 2.66, Hf106 2.93, Hf98 3.13"}, "bader_charges_e": {"O104": -1.39, "O115": -1.31, "Zr127": 2.5, "Cl128": -0.71, "sum over the atoms from the gas": -0.18}, "gap_eV": {"r²SCAN+rVV10": 4.08, "HSE06-D3(BJ)": 5.12}, "dipole_e_Å": -0.53, "other_bonds_since_the_reactants": "Hf98–Cl128, Hf102–Cl131, O104–Zr127, Hf106–Cl128, Hf108–Cl130, O115–Zr127 and H118–O121 formed, and O115–H118 parted"}, {"state": "the path's start", "is": "a minimum", "energy_eV": -2.87, "lengths_Å": {"H119–Cl128": 3.15, "Zr127–O116": 2.39, "O116–H119": 0.97, "Zr127–O122": 2.11, "Zr127–Cl128": 2.47}, "other_bonds_since_the_reactants": "O96–Zr127, Hf102–Cl130 and Hf107–Cl131 formed"}, {"state": "saddle 1", "is": "a saddle", "energy_eV": -1.88, "lengths_Å": {"H119–Cl128": 1.56, "Zr127–O116": 2.17, "O116–H119": 1.18, "Zr127–O122": 2.06, "Zr127–Cl128": 3.42}, "angles_deg": {"O116–H119–Cl128": 165, "Zr127–Cl128–H119": 45, "H119–O116–Zr127": 95, "Cl128–Zr127–O116": 53}, "imaginary_wavenumber_per_cm": 108, "stiff_vibrations_per_cm": [3222, 3820], "bonded_neighbours_Å": {"O116": "H119 1.18, Zr127 2.17, Hf91 2.19, Hf107 2.27", "H119": "O116 1.18, Cl128 1.56", "O122": "H125 0.96, Zr127 2.06, Hf98 2.15", "Zr127": "O122 2.06, O116 2.17, O96 2.26, Cl129 2.35, Cl131 2.52, Cl130 2.54", "Cl128": "H119 1.56"}, "bader_charges_e": {"O116": -1.33, "H119": 0.53, "O122": -1.28, "Zr127": 2.55, "Cl128": -0.67}, "gap_eV": {"r²SCAN+rVV10": 3.28, "HSE06-D3(BJ)": 4.21}, "dipole_e_Å": -0.83, "other_bonds_since_the_reactants": "O96–Zr127, Hf102–Cl130 and Hf107–Cl131 formed"}, {"state": "intermediate 1", "is": "a minimum", "energy_eV": -2.93, "lengths_Å": {"H119–Cl128": 2.69, "Zr127–O116": 2.28, "O116–H119": 0.98, "Zr127–O122": 2.06, "Zr127–Cl128": 5.12}, "stiff_vibrations_per_cm": [3142, 3543, 3816], "bonded_neighbours_Å": {"O116": "H119 0.98, Zr127 2.28, Hf91 2.30, Hf107 2.36", "H119": "O116 0.98", "O122": "H125 0.96, Zr127 2.06, Hf98 2.17", "Zr127": "O122 2.06, O96 2.09, O116 2.28, Cl129 2.37, Cl130 2.48, Cl131 2.51", "Cl128": "Hf100 2.49"}, "bader_charges_e": {"O116": -1.32, "H119": 0.62, "O122": -1.28, "Zr127": 2.55, "Cl128": -0.72}, "gap_eV": {"r²SCAN+rVV10": 3.4, "HSE06-D3(BJ)": 4.32}, "dipole_e_Å": -0.56}, {"state": "saddle 2", "is": "a saddle", "energy_eV": -2.33, "lengths_Å": {"H119–Cl128": 1.44, "Zr127–O116": 2.1, "O116–H119": 1.47, "Zr127–O122": 2.07, "Zr127–Cl128": 4.27}, "angles_deg": {"O116–H119–Cl128": 176, "Zr127–Cl128–H119": 25, "H119–O116–Zr127": 114, "Cl128–Zr127–O116": 38}, "imaginary_wavenumber_per_cm": 334, "stiff_vibrations_per_cm": [3202, 3819], "bonded_neighbours_Å": {"O116": "Zr127 2.10, Hf91 2.23, Hf107 2.29", "H119": "Cl128 1.44", "O122": "H125 0.96, Zr127 2.07, Hf98 2.16", "Zr127": "O122 2.07, O116 2.10, O96 2.17, Cl129 2.37, Cl131 2.52, Cl130 2.58", "Cl128": "H119 1.44, Hf100 2.85"}, "bader_charges_e": {"O116": -1.31, "H119": 0.47, "O122": -1.28, "Zr127": 2.55, "Cl128": -0.53}, "gap_eV": {"r²SCAN+rVV10": 4.02, "HSE06-D3(BJ)": 5.08}, "dipole_e_Å": -0.54}, {"state": "the path's end", "is": "a minimum", "energy_eV": -2.42, "lengths_Å": {"H119–Cl128": 1.3, "Zr127–O116": 2.0, "O116–H119": 2.8, "Zr127–O122": 2.06, "Zr127–Cl128": 4.89}, "stiff_vibrations_per_cm": [2688, 3203, 3804], "bonded_neighbours_Å": {"O116": "Zr127 2.00, Hf91 2.14, Hf107 2.27", "H119": "Cl128 1.30", "O122": "H125 0.96, Zr127 2.06, Hf98 2.16", "Zr127": "O116 2.00, O122 2.06, O96 2.23, Cl129 2.37, Cl131 2.56, Cl130 2.59", "Cl128": "H119 1.30, Hf100 2.90"}, "bader_charges_e": {"O116": -1.3, "H119": 0.36, "O122": -1.28, "Zr127": 2.54, "Cl128": -0.34}, "gap_eV": {"r²SCAN+rVV10": 4.07, "HSE06-D3(BJ)": 5.15}, "dipole_e_Å": -0.44}, {"state": "the surface after the step", "is": "a minimum", "lengths_Å": {"Zr127–O116": 2.0, "Zr127–O122": 2.07}, "stiff_vibrations_per_cm": [3228, 3808], "bonded_neighbours_Å": {"O116": "Zr127 2.00, Hf91 2.12, Hf107 2.27", "O122": "H125 0.96, Zr127 2.07, Hf98 2.15", "Zr127": "O116 2.00, O122 2.07, O96 2.25, Cl129 2.37, Cl131 2.53, Cl130 2.61"}, "bader_charges_e": {"O116": -1.29, "O122": -1.28, "Zr127": 2.54}, "gap_eV": {"r²SCAN+rVV10": 4.16, "HSE06-D3(BJ)": 5.2}, "band_edges_from_the_vacuum_eV": {"r²SCAN+rVV10": {"highest_filled": -7.69, "lowest_empty": -3.54}, "HSE06-D3(BJ)": {"highest_filled": -8.41, "lowest_empty": -3.21}}, "dipole_e_Å": -0.5, "other_bonds_since_the_reactants": "O96–Zr127, Hf102–Cl130 and Hf107–Cl131 formed"}, {"state": "the leaving gas", "is": "a molecule of HCl", "lengths_Å": {"H119–Cl128": 1.28}, "stiff_vibrations_per_cm": [2975], "bonded_neighbours_Å": {"H119": "Cl128 1.28", "Cl128": "H119 1.28"}, "bader_charges_e": {"H119": 0.29, "Cl128": -0.29}, "homo_lumo_gap_eV": {"r²SCAN+rVV10": 7.77, "HSE06-D3(BJ)": 8.29}}]}, "structures": {"about": "Positions in Å of the reacting groups and the atoms that hold them, with the vacuum along +z. The slab is periodic in its plane, so two bonded atoms may be printed a cell apart. The minima and saddles are r²SCAN+rVV10's."}, "notes_on_the_results": {"doubts": ["By the adsorbed complex, O115–H118 parted too. The equation doesn't show that, and the energies include it."]}, "run_times": ["search for the step's paths with the learned potential PET-MAD and D3(BJ) (131 atoms): 4,554 s on 16 vCPUs (AMD EPYC).", "first guesses at the step's saddles with the learned potential PET-MAD and D3(BJ) (131 atoms): 514 s on 16 vCPUs (AMD EPYC).", "searches for saddles and their ends with a learned potential, and not DFT, 3 runs (131 atoms): 34 to 280 s each on one shared H100.", "turning groups about their bonds, with no energies: 3 s on 4 vCPUs (AMD EPYC).", "relaxations with a learned potential, and not DFT, 2 runs (129 to 131 atoms): 24 to 45 s each on one shared H100.", "checks of the proposed structures with the learned potential PET-MAD and D3(BJ), 2 runs (131 atoms): 33 to 298 s each on 8 vCPUs (AMD EPYC).", "r²SCAN+rVV10 relaxation in our DFT code, with the learned potential PET-MAD choosing the steps, 11 runs (126 to 131 atoms): 44 to 210 s each on 16 vCPUs (AMD EPYC, Intel Xeon).", "r²SCAN+rVV10 single point in our DFT code, with a search for lower electronic states, 16 runs (126 to 131 atoms): 99 to 201 s each on 16 vCPUs (AMD EPYC, Intel Xeon).", "r²SCAN+rVV10 relaxation of a molecule in our DFT code, with the learned potential PET-MAD choosing the steps, 2 runs (2 to 5 atoms): 16 to 19 s each on 8 vCPUs (AMD EPYC, Intel Xeon).", "r²SCAN+rVV10 single point of a molecule in our DFT code, with a search for lower electronic states, 2 runs (2 to 5 atoms): 21 to 25 s each on 8 vCPUs (AMD EPYC, Intel Xeon).", "r²SCAN+rVV10 search for saddles and their ends in our DFT code, with the learned potential PET-MAD choosing the steps (131 atoms): 1,827 s on 16 vCPUs (AMD EPYC).", "search for the lowest product with the learned potential PET-MAD and D3(BJ) (131 atoms): 512 s on 16 vCPUs (Intel Xeon).", "relaxations with the learned potential PET-MAD and D3(BJ) (129 atoms): 129 s on 16 vCPUs (AMD EPYC).", "rev-vdW-DF2 single point of a molecule in our DFT code, with a search for lower electronic states, 2 runs (2 to 5 atoms): 15 to 18 s each on 8 vCPUs (AMD EPYC, Intel Xeon).", "RPBE single point of a molecule in our DFT code, with a search for lower electronic states, 2 runs (2 to 5 atoms): 8 s each on 8 vCPUs (AMD EPYC, Intel Xeon).", "HSE06-D3(BJ) single point of a molecule in our DFT code, with a search for lower electronic states, 2 runs (2 to 5 atoms): 15 to 18 s each on 8 vCPUs (AMD EPYC, Intel Xeon).", "ωB97M-V single point of a molecule in our DFT code, with a search for lower electronic states, 2 runs (2 to 5 atoms): 43 s each on 8 vCPUs (AMD EPYC).", "rev-vdW-DF2 single point in our DFT code, with a search for lower electronic states, 2 runs (126 to 131 atoms): 54 to 87 s each on 16 vCPUs (AMD EPYC).", "RPBE single point in our DFT code, with a search for lower electronic states, 2 runs (126 to 131 atoms): 48 to 84 s each on 16 vCPUs (AMD EPYC).", "HSE06-D3(BJ) single point in our DFT code, with a search for lower electronic states, 2 runs (126 to 131 atoms): 20 to 24 s each on one H200.", "ωB97M-V single point in our DFT code, with a search for lower electronic states, 2 runs (126 to 131 atoms): 51 to 58 s each on one H200.", "rev-vdW-DF2 single points on 5 structures in our DFT code, with a search for lower electronic states (131 atoms): 1,100 s on 16 vCPUs (Intel Xeon).", "RPBE single points on 5 structures in our DFT code, with a search for lower electronic states (131 atoms): 275 s on 16 vCPUs (AMD EPYC).", "HSE06-D3(BJ) single points on 5 structures in our DFT code, with a search for lower electronic states (131 atoms): 109 s on one H100.", "ωB97M-V single points on 5 structures in our DFT code, with a search for lower electronic states (131 atoms): 303 s on one H100.", "r²SCAN+rVV10 force constants by finite differences in our DFT code, 7 runs (126 to 131 atoms): 1,035 to 2,363 s each on 16 vCPUs (AMD EPYC 9755, Intel Xeon).", "r²SCAN+rVV10 force constants by finite differences in our DFT code, 2 runs (2 to 5 atoms): 38 to 84 s each on 8 vCPUs (AMD EPYC)."]}